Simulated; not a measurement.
{"formula": "Ca3MoO6", "space_group": "R-3", "property": "large polarons", "method": {"name": "r²SCAN, by Fröhlich's model and Feynman's solution of it, from the band masses, the Born charges and the vibrations at Γ", "program": "dft", "known_error": "In our tests on six simple semiconductors and halides, the electrons' coupling lay within 20% of the value that follows from measurements in five (listed by Devreese, arXiv:cond-mat/0004497) and was half of it in CuCl (whose measured phonon we took from memory), and holes, edges of d or f bands and compounds of Pb, Bi or Po weren't tested."}, "notes": ["Masses are in electron masses, at the polar phonons' energy from each band edge, and α is the Fröhlich coupling. The model leaves out short-range forces, which can trap a carrier whatever its α.", "Here k is in the reciprocal vectors of the cell that is given.", "The remaining notes are on the crystal's structure and ground state.", "The gap in r²SCAN is typically 20 to 30% too narrow, by our tests."], "structure": {"cell": {"a": 9.346, "c": 10.937}, "sites": [["Ca", "18f", 0.0423, 0.27, 0.2047], ["Mo", "3a", 0, 0, 0], ["Mo", "3b", 0, 0, 0.5], ["O", "18f", 0.0264, 0.1775, 0.8961], ["O", "18f", 0.0269, 0.185, 0.4037]], "relaxed_in": "r²SCAN", "starting_structure": "a calculated one from the Alexandria database"}, "values": {"electron_frohlich_coupling": 3.8, "electron_polaron_binding_meV": 310, "electron_polaron_mass_m_e": 7.1, "hole_frohlich_coupling": null, "hole_polaron_binding_meV": null, "hole_polaron_mass_m_e": null, "mean_longitudinal_polar_phonon_meV": 77}, "ground_state": {"method": "r²SCAN", "program": "dft", "energy_above_hull_meV_per_atom": 0, "magnetic_order": "none"}, "notes_on_the_results": {"notes": ["ε∞ is 4.00 and ε₀ is 15.7, and 1/ε∞ − 1/ε₀, as a mean over directions, is 0.187. The longitudinal polar modes that screen most lie between 52 and 91 meV.", "Electrons, at the zone-boundary point k = (0.5, 0.5, 0): the conductivity mass is 2.7, and α uses ⟨√m⟩² = 2.3. Summed over the polar modes, α is 3.80, and with a mean phonon of 77 meV the length √(ħ/2mω) is 4.6 Å. The polaron is bound by 310 meV, and its mass is 7.1. By direction and band, the masses run from about 1.4 to 5.0 or more, so one mass stands for them only roughly. So heavy a carrier, with so short a length, may really be a small polaron, which this model doesn't describe.", "Holes, at the zone-boundary point k = (0.5, 0.5, 0): the conductivity mass is 5.7, and α uses ⟨√m⟩² = 7.2. Summed over the polar modes, α is 6.70, and with a mean phonon of 77 meV the length √(ħ/2mω) is 2.6 Å. The polaron is bound by 594 meV, and its mass is 170. With the band's anisotropy, the coupling adds to the polaron's mass, to first order, as α = 9.71 would in a round band. By direction and band, the masses run from about 1.5 to 70 or more, so one mass stands for them only roughly. The polaron's binding and mass are unsure, since so strongly coupled a carrier may well trap itself and hop, which a large polaron's model doesn't describe. The conductivity mass and the polaron's mass are unsure, since they depend on how the band is interpolated and averaged between the calculated directions. None of these numbers for the holes counts as a value, since in r²SCAN another valley at a point near k = (0.93, −0.92, 0.51), or a flat stretch of the band, lies within 0.05 eV of their edge, and the model leaves that out.", "Each band within 0.12 eV of an edge is calculated out to 0.4 Å⁻¹ from it, and interpolated smoothly between the calculated directions. The conductivity mass is from the carriers' mean squared speed in those bands, by Boltzmann's weights. Their kT is set to two fifths of the phonons' energy, so that a parabolic band's current would be carried at that energy.", "For the coupling and the range of masses, a band is taken as a parabola in each direction, which understates α and the polaron's mass where it flattens further out. Where it doesn't reach the phonons' energy, the parabola is fitted where it comes nearest to that, and is rough. In the coupling, a split-off band counts by its Boltzmann factor at 300 K, or is left out if it's over 0.04 eV away and flat in some direction. A polaron's mass is the conductivity mass times the factor that Feynman's whole solution gives for the ellipsoid that best fits its band."]}, "run_times": {"this_property": ["r²SCAN DFPT Γ-point phonons, permittivity and Born charges with their ground state (20 atoms, 54 k-points): 6.0 min on 16 vCPUs (Intel Xeon).", "r²SCAN single point with band energies (20 atoms, 54 k-points, bands at 189 k-points): 25 s on 16 vCPUs (Intel Xeon).", "r²SCAN single point with band energies, 4 runs (20 atoms, 54 k-points): from 7 s (bands at 18 k-points) to 32 s (bands at 19 k-points) on 4 vCPUs, summing to 57 s.", "Together these used 1.8 vCPU-hours."]}}